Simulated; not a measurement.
{"formula": "Cu2HgSiSe4", "space_group": "I-42m", "property": "Raman spectrum", "method": {"name": "harmonic modes at Γ, from force constants, Born charges and Raman tensors by perturbation theory in r²SCAN, with Placzek's formula for a powder's areas at 532 nm and 300 K, off resonance", "program": "The DFT code, with our own scripts for the modes, their symmetries and their areas", "known_error": "In our tests on 40 insulators, half of 110 measured Raman lines were met within 1.4%, and nine in ten within 7%."}, "notes": ["Strongest means of largest area. Widths aren't calculated, and a narrow line may stand taller.", "Stability away from Γ wasn't calculated.", "The values leave out spin–orbit coupling.", "The remaining notes are on the crystal's structure and ground state.", "The ground state's two gaps alone don't show whether spin–orbit coupling has inverted the bands.", "r²SCAN puts Cu's and Ag's filled d levels too high, so such a compound's gap is typically 0.6 to 1.1 eV too narrow, and can close."], "caution": "Some of these results are doubtful; see the notes after them.", "structure": {"cell": {"a": 5.754, "c": 10.881}, "sites": [["Cu", "4d", 0, 0.5, 0.25], ["Hg", "2a", 0, 0, 0], ["Si", "2b", 0, 0, 0.5], ["Se", "8i", 0.2211, 0.2211, 0.3674]], "relaxed_in": "r²SCAN", "starting_structure": "a calculated one from the Alexandria database"}, "values": {"lines_allowed_by_symmetry": 14, "strongest_line_cm-1": null, "strongest_line_percent_of_area": null, "strongest_line_efficiency_1e-9_per_cm_per_sr": null, "total_efficiency_1e-9_per_cm_per_sr": null, "lines": [{"frequency_cm-1": 35, "symmetry": "E", "area_percent_of_strongest": null, "kinetic_energy_and_motion": "Hg 47%, Se 28%, Cu 25%"}, {"frequency_cm-1": 65, "symmetry": "B1", "area_percent_of_strongest": null, "kinetic_energy_and_motion": "Cu 79%, Se 21%"}, {"frequency_cm-1": 130, "symmetry": "E", "area_percent_of_strongest": null, "kinetic_energy_and_motion": "Se 45%, Cu 33%, Hg 20%"}, {"frequency_cm-1": 171, "symmetry": "A1", "area_percent_of_strongest": null, "kinetic_energy_and_motion": "Se 100%"}, {"frequency_cm-1": 182, "symmetry": "B2", "area_percent_of_strongest": null, "kinetic_energy_and_motion": "Se 89%"}, {"frequency_cm-1": 192, "symmetry": "E", "area_percent_of_strongest": null, "kinetic_energy_and_motion": "Se 64%, Cu 35%; stretches Cu–Se"}, {"frequency_cm-1": 198, "symmetry": "B1", "area_percent_of_strongest": null, "kinetic_energy_and_motion": "Se 79%, Cu 21%; stretches Cu–Se"}, {"frequency_cm-1": 211, "symmetry": "A1", "area_percent_of_strongest": null, "kinetic_energy_and_motion": "Se 100%"}, {"frequency_cm-1": 370, "symmetry": "E", "area_percent_of_strongest": null, "kinetic_energy_and_motion": "Si 83%, Se 16%; stretches Si–Se"}, {"frequency_cm-1": 405, "symmetry": "B2", "area_percent_of_strongest": null, "kinetic_energy_and_motion": "Si 84%, Se 15%; stretches Si–Se"}], "other_lines_cm-1": [50, 98, 138, 176], "optical_modes_by_where_symmetry_allows_them": {"Raman": "2A1 + 2B1", "Raman and infrared": "4B2 + 6E", "neither Raman nor infrared": "A2"}, "mean_electronic_permittivity": null}, "ground_state": {"method": "r²SCAN", "program": "dft", "energy_above_hull_meV_per_atom": 0, "magnetic_order": "none"}, "notes_on_the_results": {"notes": ["Of the 14 lines, 10 are described in full.", "In r²SCAN the crystal has almost no gap, so any laser would be in resonance.", "In r²SCAN the least direct gap is only 0.23 eV, which is too small for us to rely on the response to a field.", "The response to a field didn't converge with the k-points.", "The DFT code puts the error of ε∞ at 5.9.", "In r²SCAN the least direct gap is only 0.23 eV, which is too small for us to rely on a response of third order.", "The program's own bound on the numerical error of the Raman tensors, in r²SCAN, stayed over a quarter of their largest entry on the meshes that were tried. That happens where the bands are light and the gap is narrow, and here the gap on the k-mesh is about 0.2 eV. So the lines' areas, the permittivity and any longitudinal frequency are unsettled, and nothing that rests on them counts as a value.", "Its lines under 50 cm⁻¹ aren't counted among the strongest, in the shares or in the efficiencies. They lie close to the laser's own line, and their areas go nearly as the inverse square of an unsure frequency. As calculated, and in percent of the strongest line above 50 cm⁻¹, those areas are 6 at 35 and 89 at 50 cm⁻¹.", "By the unsettled areas, the line of largest area above 50 cm⁻¹, at 171 cm⁻¹ and of symmetry A1, has an efficiency of 16340 × 10⁻⁹ per cm and steradian, and 30% of the area of all the transverse lines above 50 cm⁻¹. Together, they have 54286 in the same unit.", "The line at 192 cm⁻¹ is 94% as strong as the strongest, so a small error could make them change places.", "The Raman tensors hadn't settled with the k-points and the real-space grids. The DFT code bounds their error by 1360% of the largest entry, and a strength goes as their square.", "With a least direct gap of only 0.23 eV in r²SCAN, the Raman strengths are rough, and in our test a gap of 1.2 eV gave ZnO the wrong strongest line. They grow fast as a gap narrows, so any error in the gap shows in them, and a laser of 2.33 eV that is near the real gap, or above it, gives other strengths, by resonance.", "Polar modes are given at their transverse frequencies, with only the Raman area that is scattered near those. Their longitudinal and oblique waves scatter at other frequencies, up to 412 cm⁻¹, and are left out of the lines, the total and the shares."]}, "run_times": {"this_property": ["r²SCAN DFPT Γ-point phonons with their ground state, 2 runs (8 atoms): 6.7 min (200 k-points) and 32 min (864 k-points) on 16 vCPUs (Intel Xeon).", "r²SCAN DFPT Γ-point phonons, permittivity and Born charges with their ground state (8 atoms, 200 k-points, 800-point k-mesh for the field's response in a reduced basis): 15 min on 16 vCPUs (AMD EPYC).", "r²SCAN DFPT permittivity and Born charges with their ground state (8 atoms, 864 k-points, 1,728-point k-mesh for the field's response in a reduced basis): 14 min on 16 vCPUs (AMD EPYC).", "r²SCAN DFPT Raman tensors and χ⁽²⁾ with their ground state, 2 runs (8 atoms): 22 min (4×4×4 k-mesh, 8×8×8 k-mesh for the field's response in a reduced basis) and 2.2 h (6×6×6 k-mesh, 1,200-point k-mesh for the field's response in a reduced basis) on 16 vCPUs (AMD EPYC).", "Together these used 59 vCPU-hours."]}}